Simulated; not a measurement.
{"formula": "YAgAs2", "space_group": "I4/mmm", "property": "plasma frequency and Fermi velocity", "method": {"name": "r²SCAN", "program": "The DFT code and BoltzTraP2 26.3.1", "known_error": "In our tests on 28 metals, its plasma frequencies missed the measured ones by 13% in the median and were mostly too high, most of all in the magnets Fe and FeSn, at 1.7 and 2.6 times the measured."}, "notes": ["BoltzTraP2 interpolated the bands from 5928 irreducible k-points. The sums over the Fermi surface are at 300 K, without spin–orbit coupling. The plasma frequency is Drude's, unscreened. All electrons are taken to have one mean free path λ, which isn't calculated. Correlations that make electrons heavier are left out."], "caution": "The crystal's structure or ground state is in some doubt; see the notes after the results.", "values": {"plasma_frequency_eV": 5.11, "rms_fermi_velocity_1e5_m_per_s": 10.6, "resistivity_times_mean_free_path_1e-16_ohm_m2": 22.7, "lowest_plasma_frequency_eV": 1.11, "highest_plasma_frequency_eV": 6.21, "resistivity_times_mean_free_path_along_best_axis_1e-16_ohm_m2": 15.6, "resistivity_times_mean_free_path_along_worst_axis_1e-16_ohm_m2": 251}, "structure": {"cell": {"a": 3.948, "c": 21.104}, "sites": [["Y", "4e", 0, 0, 0.1121], ["Ag", "4d", 0, 0.5, 0.25], ["As", "4c", 0, 0.5, 0], ["As", "4e", 0, 0, 0.3422]], "relaxed_in": "r²SCAN", "starting_structure": "a calculated one from the Alexandria database"}, "ground_state": {"method": "r²SCAN", "program": "dft", "energy_above_hull_meV_per_atom": 65, "magnetic_order": "none"}, "notes_on_the_results": {"notes": ["The plasma frequency is 6.21 eV in the ab plane and 1.11 along c, with a root mean square of 5.11. On their own k-mesh, these sums have 0.18 states per eV and atom at the Fermi level.", "The resistivity times λ is 15.6 × 10⁻¹⁶ Ω m² in the ab plane and 251 along c, with a harmonic mean of 22.7.", "The remaining notes are on the crystal's structure and ground state.", "Another structure of this formula, one built by analogy with a form of SmAgAs₂, in space group Pnma, lies 21 meV per atom below the crystal."]}, "run_times": {"this_property": ["r²SCAN single point with band energies (8 atoms, 288 k-points, bands at 65 k-points): 24 s on 4 vCPUs (Intel Xeon).", "r²SCAN single point with band energies, 14 runs (8 atoms, 288 k-points): from 7 s (bands at 157 k-points) to 30 s (bands at 1,482 k-points) on 16 vCPUs (Intel Xeon), summing to 4.6 min.", "BoltzTraP2, band interpolation and Boltzmann transport, 5 runs (8 atoms, 4 bands): from 10 s (65 irreducible k-points) to 32 s (2,044 irreducible k-points) on 4 vCPUs (Intel Xeon), summing to 77 s.", "BoltzTraP2, band interpolation and Boltzmann transport (8 atoms, 4 bands, 5,928 irreducible k-points): 3.2 min on 32 vCPUs (AMD EPYC).", "Together these used 3.0 vCPU-hours."]}}